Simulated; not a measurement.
{"formula": "RbCuIrBr6", "space_group": "C2", "property": "Bader charges", "method": {"name": "r²SCAN+rVV10, with Bader's analysis of the density", "program": "our DFT code", "known_error": "In our tests on over 100 crystals, our DFT code's and VASP's mean charges of an element differed by 0.01 e in the median, and by about 0.3 e at most, in perchlorates, where our DFT code's match a calculation with all the electrons."}, "notes": ["Sites are numbered by element in the order of the structure's list, and are given only where an element's atoms differ by 0.05 e or more.", "A Bader charge is not an oxidation state: in a salt it's usually smaller, and in an alloy it also counts how the atoms share the space.", "Our own script averages the atoms' charges, and gives any maximum of the density on a bond between two like atoms of a non-metal or metalloid to those atoms.", "The values leave out spin–orbit coupling.", "The remaining notes are on the crystal's structure and ground state.", "r²SCAN binds monovalent Cu in halides too weakly against divalent Cu and the metal, by 0.3 to 0.5 eV for each Cu atom in our tests against measurement. So it makes the real CuCl, CuBr and CuI unstable, and halides with less Cu too stable.", "Without a U, the gap in r²SCAN+rVV10 of a compound with moments on an open d shell can be several times too narrow.", "r²SCAN+rVV10 can choose the wrong magnetic order, or give one to a crystal that really has none."], "caution": "The crystal's structure or ground state is in some doubt; see the notes after the results.", "values": {"mean_charges_e": {"Rb": 0.86, "Cu": 0.83, "Ir": 0.74, "Br": -0.41}, "charges_of_unlike_sites_e": {"Br1": -0.41, "Br2": -0.37, "Br3": -0.44}, "mean_basin_volumes_Å3": {"Rb": 29.3, "Cu": 11.7, "Ir": 16.2, "Br": 33.9}}, "structure": {"cell": {"a": 6.455, "b": 11.427, "c": 7.662, "beta": 90.56}, "sites": [["Rb", "2a", 0, 0, 0], ["Cu", "2b", 0, 0.3384, 0.5], ["Ir", "2b", 0, 0.6764, 0.5], ["Br", "4c", 0.1453, 0.5192, 0.3175], ["Br", "4c", 0.1824, 0.8282, 0.3254], ["Br", "4c", 0.1926, 0.1877, 0.2999]], "relaxed_in": "r²SCAN+rVV10", "starting_structure": "a calculated one from the Alexandria database"}, "ground_state": {"method": "r²SCAN+rVV10", "program": "our DFT code", "energy_above_hull_meV_per_atom": 66, "magnetic_order": "ferromagnetic", "kind_of_order_is_decided_in_this_method": false}, "notes_on_the_results": {"notes": ["The basins leave out 8% of the cell, where the density is under 0.001 electrons per bohr³.", "The remaining notes are on the crystal's structure and ground state.", "The crystal's relaxation began in space group P312 with 9 atoms in the primitive cell, and didn't keep that symmetry.", "The magnetic order is undecided, since the lowest states are too close to rank with confidence."]}, "run_times": {"this_property": ["Our DFT code, r²SCAN+rVV10 single point with Bader charges (9 atoms, 144 k-points, spin-polarised): 36 s on 16 vCPUs (Intel Xeon)."]}}